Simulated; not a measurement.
{"formula": "AlPSe4", "space_group": "P222", "property": "band gap", "method": {"name": "HSE06, without phonons or spin–orbit coupling, but for the values that name the coupling", "program": "dft", "known_error": "In our tests on 150 semiconductors to which it gave 1 to 4 eV, HSE06 missed the measured gap by 0.3 eV on average, and was up to about 1 eV too narrow in ionic ones."}, "notes": ["Coordinates of k are in the reciprocal axes of the conventional cell."], "caution": "The crystal's structure or ground state is in some doubt; see the notes after the results.", "structure": {"cell": {"a": 5.997, "b": 5.991, "c": 9.444}, "sites": [["Al", "1a", 0, 0, 0], ["Al", "1f", 0.5, 0, 0.5], ["P", "1b", 0.5, 0, 0], ["P", "1h", 0.5, 0.5, 0.5], ["Se", "4u", 0.2697, 0.2148, 0.8743], ["Se", "4u", 0.2806, 0.2711, 0.3775]], "relaxed_in": "r²SCAN+rVV10", "starting_structure": "a calculated one from the Alexandria database"}, "values": {"band_gap_eV": 2.51, "gap_type": "indirect", "valence_top_at": "zone-boundary point k = (0.5, 0, 0)", "conduction_bottom_at": "Γ", "least_direct_gap_eV": 2.57, "least_direct_gap_at": "zone-boundary point k = (0.5, 0, 0)", "band_gap_with_spin_orbit_eV": 2.52}, "ground_state": {"method": "r²SCAN+rVV10", "program": "dft", "energy_above_hull_meV_per_atom": 31, "band_gap_eV": 1.83, "magnetic_order": "none"}, "notes_on_the_results": {"notes": ["The gap with spin–orbit coupling is HSE06's, plus the 0.01 eV that the coupling adds to the gap in r²SCAN on this structure.", "The remaining notes are on the crystal's structure and ground state.", "The crystal lies 31 meV per atom above another structure of this formula, one built by analogy with a form of AlPS₄, in space group P-42c."]}, "run_times": {"this_property": ["HSE06 single point with band energies (12 atoms, 32 k-points, bands at 2 k-points): 34 s on 16 vCPUs (Intel Xeon).", "r²SCAN single point, 2 runs (12 atoms): 20 s (36 k-points) and 37 s (120 k-points) on 4 vCPUs (Intel Xeon).", "r²SCAN single point with band energies (12 atoms, 36 k-points, bands at 66 k-points): 7 s on 16 vCPUs (AMD EPYC).", "r²SCAN single point with band energies, 3 runs (12 atoms, 36 k-points): from 28 s (bands at 10 k-points) to 34 s (bands at 45 k-points) on 4 vCPUs (Intel Xeon), summing to 93 s.", "r²SCAN+SOC single point with band energies (12 atoms, 36 k-points, with a search for the band edges over many further k-points): 77 s on 16 vCPUs (Intel Xeon).", "Together these used 41 vCPU-minutes.", "Of these, the runs added for a study of the band edges with spin–orbit coupling (methods run: r²SCAN, r²SCAN+SOC) used 32 vCPU-minutes.", "A calculation may also rest on runs that weren't added for it."]}}